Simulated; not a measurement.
{"material": "amorphous Mg₀.₇Hf₀.₃O₀.₉₅N₀.₂₄ on 4H-SiC", "family": "amorphous insulators on GaN and silicon carbide", "design": {"channel": "4H-SiC", "host": "Mg", "guest": "Hf", "share": 0.3, "nitrogen": 0.2}, "what": "one cell of amorphous Mg₀.₇Hf₀.₃O₀.₉₅N₀.₂₄", "formula": "Hf17Mg40N14O53", "method": "Quenched from the melt with the learned potential PET-MAD, which also gave the vibrations, and relaxed with its cell in r²SCAN (our DFT code). The gap with vibrations is from one snapshot, so its difference from the gap at rest is noisy. A gap is at Γ. It passes over one filled level for every 20 anions, and up to as many empty ones that are spread over fewer than ten atoms. The optical permittivity is from r²SCAN in VASP.", "check_against_measurements": {"summary": "Barriers for holes were compared with 18 photoemission values from three groups, mostly of simple oxides on GaN. A change of insulator within one group's values was 0.63 eV off, against 1.03 eV for predicting no change, but among the metal oxides alone it was hardly better than predicting no change. Barriers for electrons failed the same check (1.6 eV off, no better than no change), and oxynitrides, the interface's own dipole and the other properties are unchecked.", "properties": {"barrier for holes": {"bar": "missed, with an error in a change of 0.63 eV, where 0.5 was allowed and predicting no change gives 1.03", "least_change_taken_as_resolved": "0.65 eV"}}, "failed": {"barrier for electrons": "an error in a change of 1.63 eV, against a bar of 0.50 and 1.60 for predicting no change"}}, "known_limit": "Against 12 measured cases on GaN and SiC, ten of this method's conduction edges were within about 0.8 eV, as often high as low. MgO's was about 3 eV too low, and that of an oxide of Al and Ti 1.5 eV too high. So a change in the barrier for electrons between insulators was no better than predicting none.", "caveats": ["By our own rule, a cell is partly crystallised if its cations' strongest Bragg peak is over half a perfect crystal's. Glassy ones have 0.15 to 0.4 of it, and some lie between.", "The hybrid's gaps of these glasses can miss those of real films by about 2 eV either way. Silica's is 9.9 eV against a measured 8.9 (Afanas'ev and Stesmans, 2000), and MgO's barriers on GaN are 2.3 eV for holes and 0.1 for electrons, against a measured 1.2 and 2.8 (Supardan and colleagues, 2019)."], "quench_ps": 14.7, "partly_crystallised": false, "density_g_cm3": 5.53, "optical_permittivity_zz": 3.742, "gap_ev": {"r2scan": 3.082, "hse06": 3.837, "dielectric_dependent_pbe0": 4.7, "dielectric_dependent_pbe0_with_vibrations": 4.666}, "cations": {"Hf": {"anions_around": 5.882, "median_bond_angstrom": 2.095}, "Mg": {"anions_around": 4.475, "median_bond_angstrom": 2.05}}, "largest_force_left_ev_angstrom": 0.031, "structure_from_learned_potential": {"lattice_angstrom": [[11.478, 0.0, 0.0], [0.0, 11.478, 0.0], [0.0, 0.0, 11.478]], "sites_fractional": [["O", 0.2933, 0.5725, 0.1995], ["Mg", 0.016, 0.3475, 0.4567], ["N", 0.7739, 0.6755, 0.551], ["Mg", 0.3233, 0.8907, 0.7491], ["Mg", 0.1529, 0.5942, 0.0925], ["Mg", 0.2907, 0.2595, 0.3659], ["Hf", 0.4973, 0.1457, 0.562], ["O", 0.6568, 0.4137, 0.5972], ["O", 0.2601, 0.9901, 0.0622], ["O", 0.8477, 0.3424, 0.6724], ["Mg", 0.1501, 0.7396, 0.5753], ["Mg", 0.5176, 0.2325, 0.2779], ["Mg", 0.5426, 0.8866, 0.6327], ["Mg", 0.6554, 0.5769, 0.638], ["O", 0.5705, 0.0114, 0.4612], ["O", 0.1531, 0.6673, 0.9422], ["Hf", 0.3707, 0.4347, 0.1168], ["Mg", 0.2655, 0.3009, 0.6538], ["Hf", 0.0866, 0.6191, 0.3421], ["O", 0.0029, 0.3233, 0.8466], ["O", 0.732, 0.5877, 0.3008], ["Mg", 0.3864, 0.6919, 0.5367], ["Hf", 0.9862, 0.8435, 0.2097], ["Mg", 0.7094, 0.8586, 0.1502], ["Hf", 0.9668, 0.0966, 0.1414], ["Mg", 0.3318, 0.51, 0.3628], ["Mg", 0.6617, 0.4074, 0.0535], ["Mg", 0.9749, 0.2243, 0.6922], ["O", 0.0197, 0.5216, 0.4721], ["O", 0.1421, 0.3379, 0.3318], ["Mg", 0.4225, 0.3945, 0.842], ["O", 0.1929, 0.4203, 0.0583], ["Hf", 0.6486, 0.0966, 0.0666], ["O", 0.3946, 0.3687, 0.2712], ["O", 0.5338, 0.2791, 0.4478], ["O", 0.8234, 0.1559, 0.0535], ["O", 0.3349, 0.1425, 0.4882], ["Hf", 0.0449, 0.7048, 0.8008], ["N", 0.8561, 0.9774, 0.4789], ["N", 0.0652, 0.9985, 0.273], ["N", 0.4602, 0.2816, 0.697], ["O", 0.5309, 0.5106, 0.1167], ["Mg", 0.507, 0.6569, 0.8016], ["Mg", 0.899, 0.8046, 0.494], ["Mg", 0.9942, 0.4491, 0.7152], ["Mg", 0.7803, 0.5123, 0.8586], ["O", 0.4373, 0.0225, 0.6788], ["Mg", 0.423, 0.1348, 0.8056], ["O", 0.837, 0.3921, 0.3968], ["O", 0.9212, 0.5801, 0.7929], ["O", 0.9316, 0.2068, 0.5183], ["O", 0.488, 0.7301, 0.2565], ["O", 0.4141, 0.5594, 0.9115], ["O", 0.0083, 0.9612, 0.0285], ["Mg", 0.3102, 0.7442, 0.2347], ["Mg", 0.8778, 0.2929, 0.969], ["O", 0.6324, 0.2634, 0.1522], ["Mg", 0.8502, 0.5571, 0.4422], ["Hf", 0.8025, 0.7523, 0.7145], ["Mg", 0.2555, 0.5703, 0.8367], ["O", 0.3103, 0.3996, 0.5101], ["O", 0.6846, 0.8391, 0.3278], ["O", 0.8835, 0.7964, 0.8715], ["O", 0.4967, 0.5404, 0.4212], ["Mg", 0.0548, 0.9534, 0.6929], ["O", 0.2894, 0.8365, 0.5936], ["Hf", 0.5033, 0.8841, 0.3397], ["O", 0.5999, 0.7862, 0.0189], ["O", 0.4093, 0.3112, 0.9973], ["O", 0.4745, 0.572, 0.6531], ["N", 0.9863, 0.7963, 0.6504], ["O", 0.7263, 0.9662, 0.9752], ["O", 0.5205, 0.7877, 0.4948], ["Mg", 0.4803, 0.665, 0.047], ["O", 0.6814, 0.1638, 0.6284], ["N", 0.1536, 0.6098, 0.6999], ["O", 0.863, 0.3863, 0.1282], ["Mg", 0.8818, 0.9643, 0.9072], ["Hf", 0.3551, 0.1398, 0.0386], ["O", 0.1383, 0.7601, 0.1733], ["O", 0.9324, 0.0613, 0.7582], ["Hf", 0.7651, 0.2879, 0.5144], ["O", 0.8492, 0.7504, 0.1195], ["O", 0.3574, 0.7778, 0.0666], ["N", 0.0239, 0.5337, 0.1954], ["O", 0.7262, 0.183, 0.3677], ["Mg", 0.1406, 0.0345, 0.939], ["Mg", 0.5631, 0.5722, 0.2698], ["Hf", 0.0484, 0.3517, 0.1851], ["O", 0.836, 0.9762, 0.215], ["Mg", 0.2736, 0.9777, 0.4975], ["Hf", 0.1598, 0.3054, 0.9209], ["Hf", 0.9975, 0.0685, 0.4277], ["Hf", 0.4833, 0.4201, 0.5517], ["O", 0.701, 0.9018, 0.7121], ["N", 0.0702, 0.2182, 0.0592], ["N", 0.4985, 0.0658, 0.9625], ["Mg", 0.6812, 0.3011, 0.7408], ["Hf", 0.8502, 0.5769, 0.171], ["O", 0.1652, 0.8957, 0.8317], ["N", 0.5779, 0.9967, 0.1985], ["Mg", 0.6604, 0.7084, 0.4265], ["N", 0.9597, 0.737, 0.3473], ["N", 0.2371, 0.6422, 0.4382], ["Mg", 0.6056, 0.899, 0.8706], ["Mg", 0.7959, 0.0311, 0.6451], ["O", 0.4736, 0.8204, 0.7856], ["Hf", 0.7317, 0.009, 0.3583], ["Mg", 0.1758, 0.5039, 0.5604], ["O", 0.2559, 0.4009, 0.8048], ["O", 0.1138, 0.0233, 0.5456], ["Mg", 0.755, 0.7198, 0.9653], ["Mg", 0.792, 0.2863, 0.2494], ["O", 0.3454, 0.1558, 0.2189], ["O", 0.7588, 0.5577, 0.024], ["Mg", 0.2378, 0.0123, 0.2317], ["Mg", 0.2074, 0.8219, 0.0069], ["Mg", 0.4675, 0.9038, 0.0671], ["O", 0.7208, 0.3536, 0.8981], ["N", 0.6837, 0.6472, 0.7978], ["O", 0.3281, 0.9092, 0.3339], ["O", 0.9536, 0.2158, 0.2762], ["O", 0.0993, 0.3426, 0.6182], ["N", 0.2552, 0.1595, 0.8817]]}, "structure_after_r2scan": {"lattice_angstrom": [[11.38, 0.043, 0.028], [0.043, 11.679, -0.031], [0.028, -0.031, 11.412]], "sites_fractional": [["O", 0.2928, 0.5742, 0.1981], ["Mg", 0.0132, 0.347, 0.4558], ["N", 0.7744, 0.6761, 0.5509], ["Mg", 0.3235, 0.892, 0.7472], ["Mg", 0.1515, 0.5951, 0.0909], ["Mg", 0.2891, 0.2622, 0.3642], ["Hf", 0.4974, 0.1456, 0.559], ["O", 0.6577, 0.4169, 0.5975], ["O", 0.2688, 0.9915, 0.061], ["O", 0.8453, 0.3385, 0.6733], ["Mg", 0.1543, 0.7391, 0.5756], ["Mg", 0.5152, 0.2362, 0.2773], ["Mg", 0.5399, 0.8878, 0.6299], ["Mg", 0.653, 0.5792, 0.6367], ["O", 0.5698, 0.0086, 0.4614], ["O", 0.1536, 0.6697, 0.9414], ["Hf", 0.3713, 0.4391, 0.1137], ["Mg", 0.2637, 0.3034, 0.6563], ["Hf", 0.0852, 0.6185, 0.3411], ["O", 0.0018, 0.3164, 0.8471], ["O", 0.7317, 0.5874, 0.303], ["Mg", 0.39, 0.6879, 0.5309], ["Hf", 0.9852, 0.8447, 0.2114], ["Mg", 0.7097, 0.863, 0.145], ["Hf", 0.9711, 0.0971, 0.1421], ["Mg", 0.3288, 0.5065, 0.3624], ["Mg", 0.6643, 0.4071, 0.0573], ["Mg", 0.9726, 0.2199, 0.6927], ["O", 0.0172, 0.5204, 0.4699], ["O", 0.1418, 0.3455, 0.331], ["Mg", 0.4225, 0.3943, 0.8432], ["O", 0.1906, 0.422, 0.0574], ["Hf", 0.6495, 0.0957, 0.0678], ["O", 0.3941, 0.3701, 0.268], ["O", 0.5394, 0.2804, 0.4496], ["O", 0.8256, 0.1565, 0.0545], ["O", 0.3363, 0.1427, 0.4826], ["Hf", 0.0434, 0.698, 0.7998], ["N", 0.8578, 0.9762, 0.4809], ["N", 0.0669, 0.9984, 0.2745], ["N", 0.4601, 0.283, 0.6957], ["O", 0.5333, 0.5109, 0.1196], ["Mg", 0.5055, 0.6594, 0.8065], ["Mg", 0.9012, 0.8039, 0.4946], ["Mg", 0.9901, 0.44, 0.7181], ["Mg", 0.7771, 0.5119, 0.8583], ["O", 0.4358, 0.0249, 0.6764], ["Mg", 0.4238, 0.1374, 0.8033], ["O", 0.8345, 0.3893, 0.3971], ["O", 0.9248, 0.5716, 0.7987], ["O", 0.9307, 0.2061, 0.518], ["O", 0.4905, 0.727, 0.2555], ["O", 0.4139, 0.5578, 0.9176], ["O", 0.0142, 0.9622, 0.0284], ["Mg", 0.3077, 0.7438, 0.2378], ["Mg", 0.8736, 0.2918, 0.9686], ["O", 0.6321, 0.262, 0.1521], ["Mg", 0.8465, 0.5524, 0.4449], ["Hf", 0.7994, 0.7551, 0.713], ["Mg", 0.2563, 0.5688, 0.837], ["O", 0.3086, 0.3986, 0.5105], ["O", 0.6881, 0.8407, 0.3247], ["O", 0.883, 0.7936, 0.8707], ["O", 0.491, 0.5403, 0.4245], ["Mg", 0.0548, 0.9497, 0.6942], ["O", 0.2925, 0.8369, 0.5908], ["Hf", 0.505, 0.8816, 0.3362], ["O", 0.599, 0.7889, 0.0171], ["O", 0.4079, 0.3118, 0.998], ["O", 0.4725, 0.5697, 0.6574], ["N", 0.9874, 0.7947, 0.6511], ["O", 0.7289, 0.9662, 0.9766], ["O", 0.5232, 0.7866, 0.4927], ["Mg", 0.4822, 0.6695, 0.0588], ["O", 0.6808, 0.1633, 0.6291], ["N", 0.1575, 0.6103, 0.6984], ["O", 0.861, 0.3861, 0.1276], ["Mg", 0.8859, 0.9598, 0.9085], ["Hf", 0.357, 0.1436, 0.0382], ["O", 0.1358, 0.7595, 0.1729], ["O", 0.9315, 0.0583, 0.7588], ["Hf", 0.7614, 0.2866, 0.5136], ["O", 0.8484, 0.7509, 0.1196], ["O", 0.3556, 0.7796, 0.0697], ["N", 0.0213, 0.5339, 0.1941], ["O", 0.7287, 0.1787, 0.3659], ["Mg", 0.1463, 0.0349, 0.9372], ["Mg", 0.5617, 0.57, 0.2746], ["Hf", 0.0481, 0.3537, 0.1834], ["O", 0.8365, 0.9782, 0.2135], ["Mg", 0.2758, 0.9779, 0.4972], ["Hf", 0.1596, 0.3034, 0.9221], ["Hf", 0.9983, 0.0686, 0.4305], ["Hf", 0.4817, 0.4199, 0.555], ["O", 0.6989, 0.9023, 0.7112], ["N", 0.0774, 0.2172, 0.063], ["N", 0.5016, 0.0688, 0.9594], ["Mg", 0.6783, 0.3024, 0.7405], ["Hf", 0.8488, 0.5806, 0.1698], ["O", 0.1681, 0.8989, 0.831], ["N", 0.5748, 0.9949, 0.1968], ["Mg", 0.6657, 0.712, 0.4222], ["N", 0.961, 0.7379, 0.3469], ["N", 0.2366, 0.6416, 0.4363], ["Mg", 0.6047, 0.9026, 0.8713], ["Mg", 0.794, 0.0311, 0.6474], ["O", 0.4734, 0.8222, 0.7859], ["Hf", 0.7323, 0.0077, 0.3599], ["Mg", 0.1728, 0.5037, 0.5599], ["O", 0.2547, 0.4016, 0.8065], ["O", 0.1147, 0.024, 0.5482], ["Mg", 0.7532, 0.7177, 0.9639], ["Mg", 0.7937, 0.2827, 0.2483], ["O", 0.3452, 0.1582, 0.219], ["O", 0.7578, 0.5585, 0.0237], ["Mg", 0.2419, 0.0144, 0.232], ["Mg", 0.2043, 0.8224, 0.0081], ["Mg", 0.459, 0.9085, 0.0633], ["O", 0.7178, 0.3553, 0.8983], ["N", 0.6841, 0.6485, 0.7975], ["O", 0.3288, 0.9076, 0.3329], ["O", 0.9577, 0.2173, 0.2757], ["O", 0.0972, 0.3423, 0.6176], ["N", 0.2567, 0.1606, 0.8791]]}, "run_times": ["r²SCAN and HSE06 on the channel's crystal in our DFT code (8 atoms): 8 s on 16 vCPUs (Intel Xeon).", "melt, quench and vibrations of the glass with PET-MAD, 6 runs (124 atoms): 1,098 to 3,305 s each on 4 vCPUs (AMD EPYC, Intel Xeon).", "r²SCAN relaxation of the glass in our DFT code, 6 runs (124 atoms): 151 to 532 s each on 16 vCPUs (AMD EPYC, Intel Xeon).", "levels of the glass in our DFT code, once with HSE06 and twice with dielectric-dependent PBE0, 6 runs (124 atoms): 414 to 1,135 s each on 16 vCPUs (AMD EPYC, Intel Xeon).", "melt and quench of the insulator on the channel with PET-MAD, 10 runs (288 atoms): 795 to 2,026 s each on 16 vCPUs (AMD EPYC, Intel Xeon).", "r²SCAN relaxation of the stack in our DFT code, 10 runs (384 atoms): 211 to 414 s each on 16 vCPUs (AMD EPYC, Intel Xeon)."]}